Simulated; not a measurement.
{"formula": "Cu2AsCl6", "space_group": "C2/c", "property": "Bader charges", "method": {"name": "r²SCAN+U+rVV10 (U = 3 eV on Cu), with Bader's analysis of the density", "program": "our DFT code", "known_error": "In our tests on over 100 crystals, our DFT code's and VASP's mean charges of an element differed by 0.01 e in the median, and by about 0.3 e at most, in perchlorates, where our DFT code's match a calculation with all the electrons."}, "notes": ["Sites are numbered by element in the order of the structure's list, and are given only where an element's atoms differ by 0.05 e or more.", "A Bader charge is not an oxidation state: in a salt it's usually smaller, and in an alloy it also counts how the atoms share the space.", "Our own script averages the atoms' charges, and gives any maximum of the density on a bond between two like atoms of a non-metal or metalloid to those atoms.", "Electrons between the atoms, as in an electride, count as an atom's unless the density has a maximum there.", "The remaining notes are on the crystal's structure and ground state.", "r²SCAN+U+rVV10 can choose the wrong magnetic order, or give one to a crystal that really has none."], "caution": "The crystal's structure or ground state is in some doubt; see the notes after the results.", "structure": {"cell": {"a": 12.594, "b": 11.205, "c": 6.337, "beta": 107.2}, "sites": [["Cu", "8f", 0.203, 0.0711, 0.4053], ["As", "4e", 0, 0.3823, 0.25], ["Cl", "8f", 0.1108, 0.2546, 0.1523], ["Cl", "8f", 0.1291, 0.398, 0.6429], ["Cl", "8f", 0.1228, -0.0732, 1.1653]], "relaxed_in": "r²SCAN+U+rVV10 (U = 3 eV on Cu)", "starting_structure": "a calculated one from the Alexandria database"}, "values": {"mean_charges_e": {"Cu": 0.81, "As": 1.36, "Cl": -0.5}, "charges_of_unlike_sites_e": {"Cl1": -0.45, "Cl2": -0.53, "Cl3": -0.51}, "mean_basin_volumes_Å3": {"Cu": 13.9, "As": 15.7, "Cl": 28.3}}, "ground_state": {"method": "r²SCAN+U+rVV10", "program": "our DFT code", "energy_above_hull_meV_per_atom": 91, "magnetic_order": "ferromagnetic", "kind_of_order_is_decided_in_this_method": false}, "notes_on_the_results": {"notes": ["The remaining notes are on the crystal's structure and ground state.", "The crystal's relaxation moved far from the starting structure.", "The crystal's strongest bonds, judged by their lengths, formed chains before its relaxation, and now form a three-dimensional network.", "The magnetic order is undecided, since the lowest states are too close to rank with confidence.", "The crystal comes out as a metal with its U, which suits insulators: a U favours moments, and an order of charges or orbitals that would open a gap can be missed."]}, "run_times": {"this_property": ["Our DFT code, r²SCAN+U+rVV10 single point with Bader charges (18 atoms, 224 k-points, spin-polarised): 2.8 min on 16 vCPUs (Intel Xeon)."]}}